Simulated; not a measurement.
{"formula": "CsMnBr3", "space_group": "P6_3/mmc", "property": "relaxed structure and ground state", "method": {"name": "PBEsol", "program": "dft", "in_general": "The crystal is relaxed with density functional theory in a plane-wave PAW code, using PBEsol, a GGA functional, with spin. DFT starts from a learned potential's guess (PET-MAD or PET-OMat) where that lies near the starting structure, and from the starting structure too where the guess goes far. A few collinear magnetic orders are tried wherever a moment survives, and the relaxation keeps the starting symmetry unless such an order lowers it. All this is at 0 K, for perfectly ordered crystals, without zero-point energy, spin–orbit coupling, a Hubbard U or long-range dispersion forces."}, "structure": {"cell": {"a": 7.54, "c": 6.31}, "sites": [["Cs", "2c", "1/3", "2/3", 0.25], ["Mn", "2a", 0, 0, 0], ["Br", "6h", 0.8378, 0.6756, 0.25]], "relaxed_in": "PBEsol", "starting_structure": "a measured one from the Crystallography Open Database", "before_relaxation": {"space_group": "P6_3/mmc", "cell": {"a": 7.618, "c": 6.519}, "sites": [["Cs", "2c", "1/3", "2/3", 0.25], ["Mn", "2a", 0, 0, 0], ["Br", "6h", 0.847, 0.694, 0.25]]}}, "values": {"volume_Å3_per_atom": 31.07, "density_g_per_cm3": 4.57, "formation_energy_eV_per_atom": -1.192, "band_gap_eV": 1.95, "least_direct_gap_eV": 1.96, "magnetic_order": "antiferromagnetic", "net_spin_moment_μB_per_formula_unit": 0.0, "largest_atomic_spin_moment_μB": 4.29}, "measured": ["Measured at an unlisted temperature: a = 7.618 Å and c = 6.519 Å (Seifert and Dau, Zeitschrift für anorganische und allgemeine Chemie 391, 302, 1972; COD 1532232). The relaxed volume is 5.2% smaller. In the measured cell, the relaxed fractional coordinates put every atom within 0.13 Å of its measured place."], "notes_on_the_results": {"notes": ["Relaxed CsMnBr₃: space group P6_3/mmc, 10 atoms in the primitive cell, 31.07 Å³ per atom, 4.57 g/cm³", "Neighbours: Cs has 12 Br (6 at 3.77 and 6 at 3.87 Å) [CsBr₁₂ anticuboctahedron]. Mn has 6 Br at 2.64 Å [MnBr₆ octahedron]. Br has 2 Mn at 2.64 Å (73° apart) and 4 Cs (2 at 3.77 and 2 at 3.87 Å). The shortest Mn–Mn distance is 3.16 Å.", "Formation energy: −1.192 eV per atom, from bcc Cs (space group Im-3m), α-Mn (space group I-43m, taken as ferrimagnetic, unlike the real metal) and solid Br₂ (space group Cmce).", "Magnetism: antiferromagnetic, with no net moment. Spins are opposed in all of the Mn–Mn pairs at 3.16 Å. The spins form alternating (102) layers, 2.8 Å apart. The moments within atomic spheres, whose radii are about 0.4 of each atom's shortest bond and so grow with it, are Mn ±4.29 μB.", "This is the lowest state found from six collinear starts. On the structure relaxed from parallel spins, rougher runs with fewer k-points give the states these energies in meV per Mn, by the share of Mn–Mn pairs that are opposed: this order (all at 3.20 Å and 2/3 at 7.54 Å), −68; all at 3.20 Å and none at 7.54 Å, −68; half at 3.20 Å and 2/3 at 7.54 Å, −39; half at 3.20 Å and none at 7.54 Å, −36; parallel, 0. With each relaxed and with the full k-points, this state lies 72 meV per Mn below parallel spins. The list leaves out further states, from −4.1 up.", "Band gap (PBEsol): 1.95 eV, indirect. The least direct gap is 1.96 eV. That is in the zone of the magnetic cell, which is twice as large as the crystal's primitive cell and folds its bands."]}, "run_times": {"this_calculation": ["PBEsol single point, 9 runs (spin-polarised): from 7 s (10 atoms, 36 k-points) to 40 s (10 atoms, 6×6×6 k-mesh) on 4 vCPUs, summing to 3.0 min.", "PBEsol single point (20 atoms, 64 k-points, spin-polarised): 16 s on 16 vCPUs (Intel Xeon).", "PBEsol relaxation, 2 runs (10 atoms, spin-polarised): 24 s (36 k-points, 6 steps) and 44 s (80 k-points, 3 steps) on 4 vCPUs.", "PBEsol relaxation (20 atoms, 18 k-points, spin-polarised, 5 steps): 52 s on 16 vCPUs (AMD EPYC).", "PBEsol single point with band energies, 3 runs (20 atoms, 64 k-points, spin-polarised): from 14 s (bands at 19 k-points) to 21 s (bands at 49 k-points) on 16 vCPUs (AMD EPYC), summing to 50 s.", "Together these used 48 vCPU-minutes."]}}